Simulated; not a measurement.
{"kind": "the pinning of a ferroelectric domain wall by a point defect", "material": "AlN", "phase": "wurtzite (P6₃mc), whose non-polar parent has flat hexagonal layers. That phase is assumed, and needn't be the stable one, nor switch in practice", "condition": "on its own relaxed lattice", "wall": "180° wall on (10-10), the zigzag inversion boundary IDB*", "defect": "Y in place of Al paired with O in place of N, with a charge of +1", "site": "at (0.333, 0.667, 0) and (−0.333, 0.333, 0) of the non-polar parent's cell", "method": "Plane-wave PAW DFT at 0 K, with no applied field and no zero-point energy, in our DFT code, whose builds are named with the runs below. The main method is r²SCAN+rVV10, on whose forces the structures were relaxed. The periodic cell has 216 sites and two walls, and is 24 Å long. Its vectors are held at the clean cell's, midway through a step. The defect repeats every 9.3 Å along the wall, one to 93 Å², and every energy is for that area. A uniform background balances its charge, with no correction. Its images make a charged sheet, whose field can attract a wall that is more polarisable than a domain. One wall was put at 4 places, 2.7 Å apart. At each, the defect began on its own site, wherever the switching had carried that, and its diffusion wasn't searched. Deep in a domain the defect lies 8.1 Å or more from either wall. Each time DFT relaxed it, the learned potential PET-MAD then relaxed 11 shaken copies, and DFT tried the lowest other forms that it found, and those from the wall's other places, if any. A wall's stated distance leaves out any slide or lean of under a fifth of a step. At its lowest place, the host's moves and any empty site count from a clean cell whose wall lies only about there, which can shift them by 0.1 Å or more. A climbing elastic band joins each place to the next. It began on the clean wall's path, and on another too where PET-MAD found a lower one from other orders of the moving rows. The wall was held flat, so that all the rows of atoms in one plane reverse together, and PET-MAD proposed the band's steps. A wall that moves row by row meets lower barriers. The values in r²SCAN, PBEsol, LDA and HSE06 are single points on the main method's structures, stretched to each one's own lattice, which tend to agree better than separate relaxations would. Our DFT code's energies are on a shifted 2×2×1 k-mesh, at a cutoff of 540 eV (510 in HSE06). Its search for lower electronic states was on for each of those points, which were closed shells, without spin.", "numerical_checks": "For 55 cases in AlN, GaN and ZnO, a cell of 1.5 or 2 times the area, with longer columns, changed 54 bindings by 0.012 eV on average (7% of their mean size, and 0.15 eV at most, though some under 0.04 eV rose by half or more), and one by 0.22 eV, or 46% (GaN's N vacancy with a charge of +3, which took another form in the wider cell). But the barrier through the defect, less the clean wall's, fell in 46 of the 47 that have one, on average by about 100% of its mean size, and in nine enough to change its sign. For three defects in PbTiO₃, at 2.25 times the area, those two changes were 27% and 87%. For six at HfO₂'s Pbca wall, at twice the area, they were 7% and 104%, and for a charged vacancy the second changed sign. At another of HfO₂'s (010) walls three bindings fell by 8 to 38%, most for a charged vacancy that had held the wall partway through a step. So barriers, and such bindings, hold only for the cell that is named. Other walls of fluorites, and the niobates, hadn't been compared so. In 16 cases VASP's bindings on the same structures differed by 4% on average. Three times as many shaken copies changed none of 15 defects in AlN, HfO₂ and PbTiO₃ by over 1 meV, but shakes can miss a lower form altogether. Only fluorites can have had such starts, and the method says if they did. ", "series": ["The 180° wall on (10-10), the zigzag inversion boundary IDB*, in AlN, on its own relaxed lattice, with a defect at (0.333, 0.667, 0) and (−0.333, 0.333, 0) of the non-polar parent's cell, in a supercell of 216 sites, changing the defect"], "lab_check": "No measured barrier or binding energy was found, nor any directly measured wall energy, so those are unchecked. The main method met five of six marks on walls' structure and gap, which were set beforehand. At GaN's (10-10) wall one domain's Ga layers lie 7.5 pm along c from the other's N layers, against a measured 8 ± 1 (7% less), and the wall expands by 4.7 pm, against 0 ± 4, which is the miss (1.7% of the planes' spacing; Labat et al., doi:10.1021/acsnano.5b03857). That plane is lower than (11-20), as is seen. The gap there is unchanged within 0.4%, where luminescence suggests a fall of 0.55% (arXiv:1607.04036). That met its mark only barely, so small changes of a gap shouldn't be trusted. In GaN with 31% Sc, the steps between facing columns are 2% larger for the metals, and 15% smaller for N, than those imaged in a film that its authors modelled at that share (arXiv:2312.08645).", "frame": "The wall lies in the xy plane, with the domain A above it and B below, and a step moves it upwards, so that B grows. From the non-polar parent, A's cations are shifted against its anions towards +x, and B's towards −x, and at a 90° wall both towards +z as well. A row is a line of atoms along x.", "meanings": "The binding energy is how far the lowest of the wall's places lies below the defect deep in the domain that it prefers. It's about zero or negative for a defect that repels the wall. The highest climb is the largest rise from any place to a later one as the wall passes, where steps beyond those calculated are taken to have the clean barrier.", "binding_energy_eV": {"r²SCAN+rVV10": 0.202, "r²SCAN": 0.192, "PBEsol": 0.209, "LDA": 0.217, "HSE06": 0.208}, "energy_deep_in_B_less_that_deep_in_A_eV": {"r²SCAN+rVV10": 0.0, "r²SCAN": 0.0, "PBEsol": 0.0, "LDA": 0.0, "HSE06": 0.0}, "clean_wall's_barrier_eV": {"r²SCAN+rVV10": 3.109, "r²SCAN": 3.11, "PBEsol": 2.868, "LDA": 2.976, "HSE06": 3.071}, "highest_climb_to_pass_the_defect_upwards_and_downwards_eV": {"r²SCAN+rVV10": [3.388, 3.311], "r²SCAN": [3.392, 3.302], "PBEsol": [3.108, 3.077], "LDA": [3.225, 3.193], "HSE06": [3.351, 3.279]}, "agreement": "The methods agree on the sign of the defect's binding energy to the wall, and span 12% of the largest value. The methods agree on the sign of the highest climb to pass the defect, in the harder direction, less the clean wall's barrier, and span 15% of the largest value.", "as_the_wall_passes": {"states": ["defect deep in A", "wall 2.7 Å below the pair's middle", "top of band 1", "wall 0.0 Å above the pair's middle", "top of band 2", "wall 2.7 Å above the pair's middle", "top of band 3", "wall 5.4 Å above the pair's middle", "defect deep in B"], "energies_eV": {"r²SCAN+rVV10": [0.0, 0.058, 2.937, -0.202, 3.186, 0.079, 3.139, 0.002, 0.0], "r²SCAN": [0.0, 0.059, 2.944, -0.192, 3.199, 0.077, 3.138, 0.002, 0.0], "PBEsol": [0.0, 0.056, 2.703, -0.209, 2.89, 0.056, 2.899, 0.002, 0.0], "LDA": [0.0, 0.056, 2.799, -0.217, 2.992, 0.061, 3.008, 0.002, 0.0], "HSE06": [0.0, 0.061, 2.891, -0.208, 3.143, 0.067, 3.1, 0.002, 0.0]}}, "in_r²SCAN+rVV10": {"clean_wall_energy_mJ_per_m2": 257, "single_domain": {"lattice_Å": {"a": 3.104, "c": 4.973}, "change_of_polarisation_as_the_wall_passes_by_Berry_phases_µC_per_cm2": 269.7}, "deep_in_A": {"Y in place of Al": {"distances_to_the_nearest_counter_ions_Å": [2.13, 2.13, 2.19, 2.2, 2.88], "Bader_charge": 1.99}, "O in place of N": {"distances_to_the_nearest_counter_ions_Å": [1.89, 1.89, 1.92, 2.2, 3.32], "Bader_charge": -1.73}, "from_the_first_part_to_the_second_Å": [-0.65, 0.0, -2.1], "furthest_move_of_a_host_atom": "N, by 0.23 Å"}, "deep_in_B": {"Y in place of Al": {"distances_to_the_nearest_counter_ions_Å": [2.13, 2.13, 2.19, 2.2, 2.88], "Bader_charge": 1.99}, "O in place of N": {"distances_to_the_nearest_counter_ions_Å": [1.89, 1.89, 1.92, 2.2, 3.32], "Bader_charge": -1.73}, "from_the_first_part_to_the_second_Å": [0.65, 0.0, -2.1], "furthest_move_of_a_host_atom": "N, by 0.23 Å"}, "at_the_lowest_of_the_wall's_places": {"Y in place of Al": {"distances_to_the_nearest_counter_ions_Å": [2.12, 2.12, 2.19, 2.29, 2.63], "Bader_charge": 2.0}, "O in place of N": {"distances_to_the_nearest_counter_ions_Å": [1.86, 1.86, 1.97, 2.19, 3.22], "Bader_charge": -1.72}, "from_the_first_part_to_the_second_Å": [0.35, 0.0, -2.17], "furthest_move_of_a_host_atom": "N, by 0.27 Å"}}, "from_the_last_filled_level_to_the_first_empty_one_on_the_k-mesh_deep_in_A_deep_in_B_and_at_the_lowest_place_eV": {"about": "The charged sheet bends the bands across this cell, which can narrow these by 1 eV or more, and in a squat cell its images can widen them. So they're neither the crystal's gap nor a lone defect's level.", "r²SCAN+rVV10": [4.93, 4.93, 4.4], "HSE06": [5.7, 5.7, 5.23], "with_the_walls_and_no_defect": {"r²SCAN+rVV10": 5.5, "HSE06": 6.26}}, "structure_in_r²SCAN+rVV10": {"about": "The atoms within 3.9 Å of the first-named part of the defect at the lowest of the wall's places, in Å from it.", "atoms": ["Y 0.000 0.000 0.000", "N -0.358 -1.757 1.127", "N -0.358 1.757 1.127", "O 0.351 0.000 -2.166", "N 2.285 0.000 0.019", "N -2.623 0.000 0.105", "Al 2.293 0.000 -1.829", "Al -2.225 1.634 1.055", "Al -2.225 -1.634 1.055", "Al 0.331 3.145 0.145", "Al 0.331 -3.145 0.145", "Al -0.338 1.620 -2.781", "Al -0.338 -1.620 -2.781", "Al 0.319 -1.588 2.848", "Al 0.319 1.589 2.848", "Al 2.820 1.543 0.967", "Al 2.820 -1.543 0.967", "Al -2.852 0.000 -1.795", "N 0.237 3.065 -1.763", "N 0.237 -3.066 -1.763", "N -0.275 0.000 3.678", "N -2.204 1.539 -2.641", "N -2.204 -1.540 -2.641", "N 2.246 -3.104 0.103", "N 2.246 3.104 0.103", "N 2.217 -1.550 2.762", "N 2.217 1.551 2.762"]}, "run_times": ["r²SCAN+rVV10 relaxation of the unit cell in our DFT code, with starts or steps proposed by the learned potential PET-MAD, and its Berry phases (4 atoms): 26 s on 8 vCPUs (AMD EPYC).", "r²SCAN+rVV10 relaxations and elastic bands of a clean wall in our DFT code, with starts or steps proposed by the learned potential PET-MAD (36 atoms): 259 s on 8 vCPUs (AMD EPYC).", "r²SCAN+rVV10 single points in our DFT code, with a search for lower electronic states, 2 runs (36 to 216 atoms): 39 to 346 s each on 8 vCPUs (AMD EPYC).", "r²SCAN+rVV10 relaxations and elastic bands of the clean wall in the defect's cell, in our DFT code, with starts or steps proposed by the learned potential PET-MAD (216 atoms): 1,138 s on 16 vCPUs (AMD EPYC).", "r²SCAN+rVV10 relaxations of the defect with the wall at one place, in our DFT code, with starts or steps proposed by the learned potential PET-MAD, 6 runs (216 atoms): 143 to 380 s each on 16 vCPUs (AMD EPYC, AMD EPYC 9755, Intel Xeon, Intel Xeon Platinum 8488C).", "r²SCAN+rVV10 relaxations in our DFT code, where the defect's forms at the wall's places differed, from each other's (216 atoms): 247 s on 16 vCPUs (AMD EPYC).", "r²SCAN+rVV10 elastic bands of one step of the wall, in our DFT code, with starts or steps proposed by the learned potential PET-MAD, 3 runs (216 atoms): 799 to 1,708 s each on 16 vCPUs (AMD EPYC, Intel Xeon Platinum 8375C).", "r²SCAN relaxation of the unit cell in our DFT code, with starts or steps proposed by the learned potential PET-MAD, and its Berry phases (4 atoms): 22 s on 8 vCPUs (AMD EPYC).", "r²SCAN single points in our DFT code, with a search for lower electronic states (216 atoms): 166 s on 8 vCPUs (AMD EPYC).", "PBEsol relaxation of the unit cell in our DFT code, with starts or steps proposed by the learned potential PET-MAD, and its Berry phases (4 atoms): 20 s on 8 vCPUs (AMD EPYC).", "PBEsol single points in our DFT code, with a search for lower electronic states (216 atoms): 149 s on 8 vCPUs (AMD EPYC).", "LDA relaxation of the unit cell in our DFT code, with starts or steps proposed by the learned potential PET-MAD, and its Berry phases (4 atoms): 17 s on 8 vCPUs (AMD EPYC).", "LDA single points in our DFT code, with a search for lower electronic states (216 atoms): 111 s on 8 vCPUs (AMD EPYC).", "HSE06 relaxation of the unit cell in our DFT code, with starts or steps proposed by the learned potential PET-MAD (4 atoms): 19 s on 8 vCPUs (AMD EPYC).", "HSE06 single points in our DFT code, with a search for lower electronic states (216 atoms): 57 s on one H200.", "r²SCAN+rVV10 single points in our DFT code, with a search for lower electronic states (216 atoms): 838 s on 16 vCPUs (AMD EPYC).", "r²SCAN single points in our DFT code, with a search for lower electronic states (216 atoms): 1,998 s on 16 vCPUs (Intel Xeon).", "PBEsol single points in our DFT code, with a search for lower electronic states (216 atoms): 152 s on 16 vCPUs (AMD EPYC).", "LDA single points in our DFT code, with a search for lower electronic states (216 atoms): 275 s on 16 vCPUs (AMD EPYC).", "HSE06 single points in our DFT code, with a search for lower electronic states (216 atoms): 7,643 s on 16 vCPUs (AMD EPYC 9755)."]}